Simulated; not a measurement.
{"formula": "Mg2RuIr5B2", "space_group": "P4/mbm", "property": "electric field gradients and quadrupole couplings", "method": {"name": "r²SCAN", "program": "dft", "known_error": "These runs use the DFT code's usual PAW data, as the ground state did."}, "notes": ["The gradients are for atoms at rest. Vzz is the tensor's principal value of largest size. A coupling is the size of eQVzz/h, for the isotope's tabulated quadrupole moment Q (Stone, IAEA, INDC(NDS)-0833, 2021). A site's number counts its element's sites in the structure's order.", "Spin–orbit coupling is left out, which can move the gradients at and beside Ir. In our tests it moved some heavy elements' by next to nothing, and Bi's in Bi₂Se₃ by over half.", "The gradients are those of the magnetic state, whose order, uneven filling of the orbitals or slight distortion can give a site a gradient or an asymmetry that the structure's symmetry forbids. Where it makes a site's atoms differ, the largest is given. An NQR line leaves out the hyperfine field of that order, which would split it.", "The remaining notes are on the crystal's structure and ground state.", "The magnetic orders were compared without spin–orbit coupling, which is strong on Ru, and can change which is lowest.", "r²SCAN can give a metal moments that are too large, or that the real one lacks, and can choose the wrong order."], "caution": "Some of these results are doubtful; see the notes after them.", "values": {"sites": {"Mg": {"Vzz_1e21_V_per_m2": 0.32, "asymmetry": 0.59, "isotope": "25Mg", "quadrupole_coupling_size_MHz": 1.53, "highest_NQR_line_MHz": 0.434}, "Ru": {"Vzz_1e21_V_per_m2": 3.55, "asymmetry": 0.0, "isotope": "101Ru", "quadrupole_coupling_size_MHz": 39.4, "highest_NQR_line_MHz": 11.8}, "Ir1": {"Vzz_1e21_V_per_m2": -7.21, "asymmetry": 0.95, "Vzz_axis": "at right angles to c", "isotope": "191Ir", "quadrupole_coupling_size_MHz": 142, "highest_NQR_line_MHz": 81.1}, "Ir2": {"Vzz_1e21_V_per_m2": 10.7, "asymmetry": 0.44, "Vzz_axis": "at right angles to c", "isotope": "191Ir", "quadrupole_coupling_size_MHz": 211, "highest_NQR_line_MHz": 109}, "B": {"Vzz_1e21_V_per_m2": 0.32, "asymmetry": 0.09, "isotope": "11B", "quadrupole_coupling_size_MHz": 0.313, "highest_NQR_line_MHz": 0.157}}}, "structure": {"cell": {"a": 9.545, "c": 2.902}, "sites": [["Mg", "4g", 0.1774, 0.6774, 0], ["Ru", "2a", 0, 0, 0], ["Ir", "2c", 0, 0.5, 0.5], ["Ir", "8j", 0.0721, 0.2203, 0.5], ["B", "4g", 0.3773, 0.8773, 0]], "relaxed_in": "r²SCAN", "starting_structure": "a calculated one from the Alexandria database"}, "ground_state": {"method": "r²SCAN", "program": "dft", "energy_above_hull_meV_per_atom": 45, "magnetic_order": "antiferromagnetic"}, "notes_on_the_results": {"notes": ["By Löwdin's projections in the DFT code, Ir1's d orbitals hold 8.02 electrons, and dxy + dx²−y² − (dxz + dyz)/2 − dz² is +0.34, with z along the axis of Vzz; Ir2's d orbitals hold 8.05 electrons, and dxy + dx²−y² − (dxz + dyz)/2 − dz² is −0.40, with z along the axis of Vzz. These counts move charge from anions to cations, so they compare only between sites with like neighbours, and to about 0.03 electron. A positive imbalance makes Vzz more positive, but uneven p orbitals, which aren't counted, often outweigh it.", "The gradient at Ir1 and Ir2 is less sure than the known error says.", "At Mg, Ru and B, a coarser mesh of k-points may change the gradient by up to a quarter, or by 0.04 × 10²¹ V/m² where it is small.", "Where the asymmetry is near 1, Vzz's sign and axis say little.", "The remaining notes are on the crystal's structure and ground state.", "Spin–orbit coupling takes the ground state's density of states at the Fermi level from 0.28 to 0.35 per eV per atom."]}, "run_times": {"this_property": ["r²SCAN single point with electric field gradients (40 atoms, 192 k-points, spin-polarised): 3.3 min on 16 vCPUs (Intel Xeon).", "r²SCAN single point with electric field gradients on a coarser k-mesh as a check (40 atoms, 90 k-points, spin-polarised): 88 s on 16 vCPUs (Intel Xeon).", "r²SCAN single point (40 atoms, 180 k-points, spin-polarised): 2.3 min on 16 vCPUs (Intel Xeon).", "Together these used 1.9 vCPU-hours."]}}